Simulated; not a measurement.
{"property": "core-level binding energies and their shifts (XPS)", "surface": "bare monoclinic HfO₂(001)", "species": "N2 (nitrogen), adsorbed whole. 1 of its N is bonded to 1 Hf of the surface.", "structure_from": "r²SCAN+rVV10 in our DFT code relaxed it, after a search with a learned potential. It's the lowest structure found in which the adsorbate stays whole, and its reactions, which may lead lower, weren't searched for. In that functional it lies at -0.43 eV from the clean slab and the free adsorbate.", "series": ["Core levels after adsorption of light diatomic gases on bare monoclinic HfO₂(001), changing the molecule", "Core levels after adsorption of N2 on monoclinic HfO₂(001), changing how the surface is ended"], "slab": "The slab was cut from the bulk crystal, with 4 trilayers, of which the lowest is held. Its back is bare and relaxed. Here its cell has 64 O, 32 Hf and 2 N in all, on 1.06 nm², which makes 0.95 of the added species per nm². The clean face is metastable, as a rearranged form of a slab of 96 atoms lies about 0.4 eV lower in r²SCAN+rVV10.", "definition": "A binding energy is the energy that takes one electron out of that atom's core shell, with the other electrons relaxed and the nuclei held, as in the main line of an X-ray photoelectron spectrum (XPS). It counts from the clean face's vacuum level, with the substrate's own lines held where they are on the clean face, as spectra are aligned in practice. A measured spectrum counts from the sample's Fermi level, and so lies several eV lower, so it's the distances between the lines here, the substrate's included, that compare with one. A shift is this line less the other, so that a positive one is a higher binding energy. Its initial-state part is the change in the depth of the shell's Kohn–Sham level without a hole, and its final-state part is the rest, which is negative where the hole is better screened. Satellites, multiplets and vibrations are left out.", "method": "Plane-wave PAW DFT in VASP 6.6.1, in r²SCAN, HSE06 and PBEsol, all on that one structure, with a cutoff of 450 eV, real-space projectors, Gaussian smearing of 0.05 eV, the Γ point, and the Coulomb kernel cut off across the vacuum. The PAW files are O, Hf_sv_GW and N_GW. Each energy is the difference of two self-consistent total energies, with and without the hole (ΔSCF). The hole is spherical and has no spin, and the rest of the core is frozen. The runs have no spin. The electron leaves the slab. Our own classical correction turns the thin slab, with a hole in every cell, into a thick solid with one hole. It treats the hole as a charge in a layered dielectric (after Komsa and Pasquarello, Phys. Rev. Lett. 110, 095505, 2013), whose permittivity is the slab's own answer to a field in r²SCAN. With a hole the bands' fillings are held, with few or no empty bands, so VASP's warnings of too few bands and of their order are expected. The energy is minimised until a step gains under 3 meV, or for at most 16 steps (twice, if those still gain over 30), in PBEsol from the ground state's orbitals, and then in each other functional from the last one's. That aims at the state which grows out of the ground state, though where the hole pulls an empty level down, electrons can drift into it. Charges are Bader's, from critic2, and count the hole's own. They're only a rough guide to a shift, since a hole makes its atom's basin swell, and the border between two atoms of one element moves easily. So a species' gain of Bader electrons overstates what the hole draws from the slab, most of all where its atom is bonded to the surface. A bond here is a distance within about 0.4 Å of the sum of two covalent radii.", "scale": "The calculation gives only differences, so each functional is made to match one measured line of each element, which no shift depends on: N 1s at 405.52 eV in NH3 gas (as given by Jana and Herbert, 2023); Hf 4f7/2 at 14.2 eV from the Fermi level in hafnium (as given by the X-Ray Data Booklet), with HSE06 made to match r²SCAN on HfCl4 gas instead; O 1s at 539.9 eV in H2O gas (as given by Ozaki et al., 2016). ", "known_errors": "Our lab check was on OH, water and small molecules on oxides, half of them on TiO₂. r²SCAN missed 14 measured shifts between two lines of one element in one sample by 0.30 eV on average, or 11% of their mean size (HSE06 by 0.31 eV and PBEsol by 0.29 eV), and by 1.1 at most, and had the right sign in 14 of the 14 of 0.2 eV or more. It missed 4 distances between lines of unlike elements by 0.34 eV on average, or 0.16% (HSE06 by 0.26 eV and PBEsol by 0.53 eV), and by 0.5 at most. That met our own marks. It had no case like this one, with such a species on this sort of substrate, so these values' errors may be larger. A transition metal's own line in a compound is less sure: r²SCAN missed 6 measured shifts of Ti, Cr, Fe and Co between gases by 0.45 eV on average, or 18% (HSE06 by 0.30 eV). The scale of Hf is set in a metallic crystal, and carries over to other materials less well. On such scales r²SCAN's binding energies of gases were off from measurements by -0.1 to +0.1 eV for Sn, -1.2 to -0.3 eV for Ti, -1.1 to -0.3 eV for Cr, +0.3 to +0.4 eV for Fe and +0.2 to +0.9 eV for Co (at most 0.3%), and no other element was tested. A distance between such a line and another element's has that error too, and shifts between like compounds should be surer. On the molecules by which we chose the PAW files, r²SCAN's shifts differed on average from those of all-electron PySCF, whose whole core relaxes, by 0.04 eV for N (1%; 8 molecules; 0.02 eV in the final-state part alone), 0.04 eV for Hf (2%; 3 molecules; 0.25 eV in the final-state part alone) and 0.03 eV for O (2%; 8 molecules; 0.05 eV in the final-state part alone). In tests on a few insulators and semiconductors, a line moved by 0.03 eV on average and 0.16 at most with the holes twice as far apart, at the same coverage (21 holes, in PBEsol); by 0.03 eV on average and 0.10 at most with a thicker slab (9 holes, in PBEsol); by 0.01 eV on average and 0.08 at most with a finer k-mesh (15 holes, in PBEsol); by 0.03 eV on average and 0.13 at most with a cutoff of 600 eV and exact projectors (9 holes, in r²SCAN). Between our thin slabs of one compound, the distance of the substrate's own lines from each other varies by up to about 0.4 eV (0.7 in SrTiO₃). No shift of a surface species from a free molecule was checked against measurements, and such a one also has the error of the face's vacuum level. The lines are for this coverage, and include the field of the species in the other cells. In three PBEsol tests outside metals, a quarter of the coverage moved a line by 0.14 to 0.37 eV, or 14 to 27% of the species' change to the vacuum level. A line also depends on its structure: bonds 0.02 Å shorter moved one molecule's Hf 4f by 0.22 eV.", "substrate": {"about": "Its own lines are of a hole on one atom near the clean slab's middle, which is only 5 Å under its outermost atoms, moved by their initial-state shifts to the mean of that element's atoms there.", "binding_energy_eV": {"Hf 4f7/2": {"r²SCAN": 22.11, "HSE06": 22.1, "PBEsol": 21.76}, "O 1s": {"r²SCAN": 536.05, "HSE06": 536.04, "PBEsol": 536.18}}, "standard_deviation_of_those_atoms'_levels_in_r²SCAN_eV": {"Hf": 0.02, "O": 0.19}, "electronic_permittivity_in_the_slab's_middle_in_r²SCAN": 4.2, "change_of_the_vacuum_level_from_the_clean_face's_in_r²SCAN_eV": -0.26}, "lines": [{"line": "N 1s", "atom": "N1", "which_is": "N in N2, bonded to N, and to Hf of the surface", "atoms_like_it_with_itself": 1, "bond_lengths_ang": {"N": [1.09], "surface Hf": [2.53]}, "height_over_the_clean_face's_outermost_heavy_atom_ang": 1.3, "rerun": "So r²SCAN and HSE06 were run again from r²SCAN's own ground state, which stops sooner, with less of that transfer, and those are the values here. Where a transfer is real, the first value may be the better one. PBEsol's correction for the images takes the new dipole too. At first r²SCAN gave 408.12 eV.", "doubt": "Its energy was slow to settle, probably as electrons drifted into a level that the hole pulls down. So every functional's value may include some or all of that transfer, and a measured line may be split, or lie higher. ", "binding_energy_eV": {"r²SCAN": 408.5, "HSE06": 408.92, "PBEsol": 408.24}, "shifts": [{"from": "free N2's N bonded to N", "eV": {"r²SCAN": -1.38, "HSE06": -1.03, "PBEsol": -1.64}, "initial-state_part_in_r²SCAN_eV": 1.51, "final-state_part_in_r²SCAN_eV": -2.89}], "in_r²SCAN": {"bader_charge_without_and_with_the_hole_e": [-0.37, -0.69], "species'_gain_of_bader_electrons_with_the_hole": 0.54, "correction_for_the_hole's_images_already_included_eV": 3.18}}, {"line": "N 1s", "atom": "N2", "which_is": "N in N2, bonded to N", "atoms_like_it_with_itself": 1, "bond_lengths_ang": {"N": [1.09]}, "height_over_the_clean_face's_outermost_heavy_atom_ang": 2.3, "doubt": "Its energy was slow to settle, probably as electrons drifted into a level that the hole pulls down. So every functional's value may include some or all of that transfer, and a measured line may be split, or lie higher. ", "binding_energy_eV": {"r²SCAN": 407.81, "HSE06": 408.42, "PBEsol": 407.58}, "shifts": [{"from": "free N2's N bonded to N", "eV": {"r²SCAN": -2.07, "HSE06": -1.53, "PBEsol": -2.31}, "initial-state_part_in_r²SCAN_eV": 1.4, "final-state_part_in_r²SCAN_eV": -3.47}], "in_r²SCAN": {"bader_charge_without_and_with_the_hole_e": [0.36, -0.46], "species'_gain_of_bader_electrons_with_the_hole": 0.6, "correction_for_the_hole's_images_already_included_eV": 3.1}}, {"line": "Hf 4f7/2", "atom": "Hf3", "which_is": "surface Hf bonded to 5 O, and to N of the species", "atoms_like_it_with_itself": 1, "bond_lengths_ang": {"O": [1.96, 2.0, 2.06, 2.1, 2.27], "species N": [2.53]}, "height_over_the_clean_face's_outermost_heavy_atom_ang": -0.9, "binding_energy_eV": {"r²SCAN": 22.23, "HSE06": 22.24, "PBEsol": 21.88}, "shifts": [{"from": "the substrate's own line", "eV": {"r²SCAN": 0.12, "HSE06": 0.14, "PBEsol": 0.13}, "initial-state_part_in_r²SCAN_eV": -0.06, "final-state_part_in_r²SCAN_eV": 0.18}], "in_r²SCAN": {"bader_charge_without_and_with_the_hole_e": [2.59, 2.73], "correction_for_the_hole's_images_already_included_eV": 2.86}}], "agreement_of_the_functionals": {"shifts_whose_sign_they_agree_on": 3, "shifts_whose_sign_they_disagree_on": 0, "their_mean_span": "0.47 eV, or 39% of the shifts' mean size"}, "clean_face's_top_atoms'_binding_energies_in_r²SCAN_eV": ["Hf bonded to 5 O, 0.9 Å deep: 22.14", "Hf bonded to 6 O, 1.1 Å deep: 21.97"], "structure": {"about": "In Å, with z along the outward normal. The atoms with lines are numbered, and the rest of the species and the slab's nearest atoms follow.", "cell_ang": [[10.179, 0.0, 0.0], [0.0, 10.368, 0.0], [0.0, 0.0, 23.0]], "atoms": ["N1 0.00 0.00 0.00", "N2 -0.18 -0.27 1.04", "Hf3 0.79 1.13 -2.12", "O 2.05 2.42 -2.91", "O -0.42 2.48 -1.26", "O 0.00 -0.40 -3.25", "O 2.39 -0.11 -1.56", "O -0.32 2.11 -3.84", "O -0.43 -2.79 -1.26", "O -2.75 -0.13 -1.53", "Hf -1.57 -1.50 -2.37", "Hf 1.15 3.26 -4.72", "O 2.76 -0.72 -4.27", "Hf -1.59 3.71 -2.37", "Hf -1.12 0.66 -5.08"]}, "run_times": ["the ground state of a slab in VASP, in PBEsol and then r²SCAN and then HSE06, with its answer to a field (98 atoms): 1,815 s on 16 vCPUs (AMD EPYC).", "a core hole of a slab in VASP, in PBEsol and then r²SCAN and then HSE06, 3 runs (98 atoms): 1,001 to 2,000 s each on 16 vCPUs (AMD EPYC, Intel Xeon).", "a core hole of a slab in VASP, in r²SCAN and then HSE06 (98 atoms): 1,438 s on 16 vCPUs (Intel Xeon)."]}